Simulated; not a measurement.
{"material": "amorphous Hf₈₇Ta₁₃ oxide", "nominal_atomic_percent": {"Hf": 28.38, "O": 67.37, "Ta": 4.24}, "how_its_cells_were_made": "The learned potential PET-MAD-S 1.6 cooled 6 melts of about 98 atoms (starting temperature 4300 to 4500 K) at 94 to 99 K/ps, with its pressure corrected to DFT's, to 45% of their starting temperature, and then to 300 K in a few ps. VASP, in r²SCAN+rVV10 without spin, then relaxed each glass's atoms and volume at 0 K. Springs kept the hot anions from pairing. So fast a quench leaves more disorder than a real glass has, and the composition may really crystallise or unmix.", "cell": "Number 2 of 6. One cell's values scatter about the glass's.", "atoms_in_the_cell": {"Hf": 28, "O": 66, "Ta": 4}, "structure": {"method": "A learned potential's quench, last relaxed in r²SCAN+rVV10 by our DFT code.", "cubic_cell_side_angstrom": 10.682, "positions_angstrom": {"Hf": [[9.21, 0.07, 4.28], [3.84, 7.54, 10.0], [8.84, 5.86, 0.97], [0.37, 7.84, 3.09], [6.16, 3.22, 3.37], [5.76, 0.24, 4.91], [9.94, 2.84, 2.93], [8.76, 5.54, 4.55], [7.66, 9.02, 9.78], [0.06, 7.9, 10.22], [3.76, 0.7, 0.21], [7.63, 8.06, 6.59], [9.77, 5.63, 7.75], [6.48, 5.99, 8.86], [3.95, 3.63, 8.69], [4.26, 8.84, 2.24], [0.76, 0.38, 1.63], [2.23, 7.2, 6.69], [8.01, 3.12, 10.08], [2.27, 9.7, 4.51], [0.79, 2.22, 9.12], [5.84, 0.57, 8.25], [5.29, 6.14, 4.98], [2.96, 2.21, 3.47], [3.04, 0.66, 7.14], [1.14, 5.09, 0.45], [4.39, 5.0, 1.33], [0.13, 9.52, 7.4]], "O": [[3.49, 6.72, 5.25], [2.54, 4.97, 1.79], [6.54, 9.04, 1.79], [1.16, 2.45, 2.5], [3.5, 7.68, 8.11], [9.15, 8.74, 3.29], [8.11, 4.47, 8.43], [1.94, 3.79, 9.85], [5.49, 5.09, 3.1], [9.42, 9.82, 6.07], [6.11, 4.15, 5.32], [5.96, 7.73, 9.78], [4.53, 5.38, 9.92], [8.75, 7.7, 0.21], [1.02, 8.08, 5.06], [7.15, 9.66, 7.87], [2.69, 0.43, 2.32], [7.12, 2.38, 1.11], [6.04, 6.81, 6.93], [4.92, 1.96, 4.35], [0.5, 9.19, 1.03], [3.86, 0.17, 8.92], [7.15, 2.15, 8.59], [4.28, 9.83, 4.08], [2.21, 9.46, 6.6], [9.72, 2.24, 9.96], [7.26, 6.87, 4.86], [10.18, 5.79, 9.77], [4.72, 2.13, 7.44], [7.18, 9.38, 4.86], [5.41, 7.65, 3.59], [4.44, 2.48, 10.21], [7.06, 1.59, 6.07], [0.48, 10.22, 3.61], [0.73, 5.68, 6.37], [0.09, 3.69, 7.71], [7.25, 5.02, 0.03], [5.72, 4.35, 7.9], [2.99, 5.04, 7.34], [9.96, 4.16, 1.19], [2.36, 2.57, 7.64], [9.57, 1.09, 2.18], [9.2, 6.85, 6.21], [8.39, 10.33, 0.49], [4.39, 3.06, 2.22], [7.95, 6.43, 2.63], [4.88, 10.43, 6.6], [9.87, 1.86, 4.67], [8.15, 7.17, 8.43], [10.43, 5.95, 3.76], [8.65, 4.21, 6.11], [0.07, 6.7, 1.38], [7.28, 0.76, 3.36], [1.7, 1.09, 10.62], [8.17, 3.85, 3.4], [9.73, 9.37, 9.08], [0.58, 7.63, 8.08], [2.39, 8.37, 2.89], [0.98, 0.56, 7.94], [5.09, 0.33, 1.74], [6.19, 10.67, 10.17], [1.92, 6.83, 10.34], [3.61, 9.28, 0.32], [4.39, 6.99, 1.33], [2.54, 0.96, 5.12], [2.22, 3.61, 4.79]], "Ta": [[7.28, 8.13, 3.24], [1.65, 4.05, 6.5], [7.09, 3.33, 6.85], [6.99, 0.47, 1.38]]}}, "density": {"method": "The volume that VASP's r²SCAN+rVV10 gave after the learned potential's quench.", "known_error": "It was 4% from the measured density (root mean square) in 45 oxide glasses and dense films.", "g_per_cm3": 9.23}, "thermal_conductivity": {"method": "Calculated by the harmonic theory of Allen and Feldman, in r²SCAN+rVV10 without spin, by our plane-wave PAW DFT code. That relaxed the cell's atoms again at its volume, to 0.003 eV/Å, and found its force constants by perturbation theory, at 500 eV and Γ. They were interpolated to 4×4×4 wavevectors, with the long-ranged forces of the Born charges. A mode's diffusivity sums its couplings to the others by the heat flux, and we gave that sum's delta function a Gaussian's standard deviation of 1.2 meV, which is four spacings of the lower half of the modes. The modes have Bose–Einstein statistics, and the structure is frozen at every temperature. Anharmonicity, the long free paths of sound waves, any electrons' heat and a film's interfaces are left out.", "known_error": "It usually reads low, and it failed its check on films. For about 55 bulk oxide glasses at room temperature, it gave a median 0.8 of the measured value, and 0.65 to 1.1 for eight in ten. About a quarter of those were measured as diffusivities, which we multiplied by our own heat capacities. For 19 oxide and nitride films the median was 0.8 too, but that range was 0.5 to 1.6, and it predicted the changes between one laboratory's films no better than assuming none. In–Zn and In–Ga–Zn oxides read 0.45 to 0.75, and no oxide of Hf or Zr could be checked. Other temperatures are nearly unchecked, and the cold values can be much lower still, as Si₃N₄'s was at 100 K.", "at_300_k_w_per_m_k": 0.809, "along_x_y_and_z_at_300_k_w_per_m_k": [0.768, 0.814, 0.846], "by_temperature_w_per_m_k": {"100 K": 0.392, "150 K": 0.539, "200 K": 0.656, "250 K": 0.745, "300 K": 0.809, "400 K": 0.892, "500 K": 0.939, "600 K": 0.968}}, "dielectric_response": {"method": "Perturbation theory in r²SCAN+rVV10 by our DFT code, on a shifted 2×2×2 mesh, with the ions' part from the harmonic modes at Γ. One soft mode can dominate that part in a cell.", "known_error": "These weren't themselves checked against measurements. In 356 oxide cells both constants were a median 2% above those of a method in VASP, whose static constant erred by about 25% against measured oxides. That one was 1.6 to 1.8 times too high for five of nine films with much La or Zr, and only 0.4 to 0.6 of the four highest measured constants, those of Nb₂O₅, SrTa₂O₆, LaLuO₃ and a bismuth borate.", "electronic_dielectric_constant": 4.38, "static_dielectric_constant": 19.1, "mean_born_charges_e": {"Hf": 5.03, "O": -2.47, "Ta": 5.62}}, "run_times": ["r²SCAN+rVV10 relaxation, perturbation theory with a field and Allen–Feldman sums in our DFT code (98 atoms): 790 s on 16 vCPUs (AMD EPYC)."]}